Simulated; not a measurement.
{"material": "amorphous Ti₀.₇Be₀.₃O₁.₇ on Si", "family": "amorphous insulators on silicon, germanium and other cubic channels", "design": {"channel": "Si", "host": "Ti", "guest": "Be", "share": 0.3, "nitrogen": 0}, "what": "one cell of amorphous Ti₀.₇Be₀.₃O₁.₇", "formula": "Be12Ti28O68", "method": "Quenched from the melt with the learned potential PET-MAD, which also gave the vibrations, and relaxed with its cell in r²SCAN (our DFT code). The gap with vibrations is from one snapshot, so its difference from the gap at rest is noisy. A gap is at Γ. It passes over one filled level for every 20 anions, and up to as many empty ones that are spread over fewer than ten atoms. Our DFT code is version 0.2.0, and VASP is version 6.6.1, in our patched build r10. PET-MAD gives forces in two ways, as the gradient of its energy and by a quicker direct prediction, which needn't agree with it. This cell was quenched with the gradient, and the glasses in the method's own check against measurements with the direct forces. The optical permittivity is from r²SCAN in VASP.", "check_against_measurements": {"summary": "This method failed its check, against internal photoemission from one group on 12 channels and photoemission from seven groups on silicon. Between channels, a change in the insulator's conduction edge over the channel's valence edge was 0.68 eV off (root mean square), where 0.5 was allowed and predicting no change gives 0.70. A change of insulator was 0.69 eV off for electrons, against 0.64, and 0.87 for holes, against 0.92. Without silica, both were about twice as far off as predicting no change. Against internal photoemission, the conduction edges of insulators other than silica lay 0.5 eV too low on silicon, on average, and 0.5 eV too high on germanium. Barriers for holes were 0.7 eV too high on average, and Al₂O₃'s and HfO₂'s on silicon 0.9 to 2.3 eV too high. Nine of the alloy channels weren't compared, SiGe among them. The channel's gap, which the barrier for electrons subtracts, is unchecked, as are the density, the permittivity and the bonds.", "properties": {}}, "caveats": ["By our own rule, a cell is partly crystallised if its cations' strongest Bragg peak is over half a perfect crystal's. Glassy ones have 0.15 to 0.4 of it, and some lie between.", "The hybrid's gaps of these glasses can miss those of real films by about 2 eV either way. Silica's is 9.9 eV against a measured 8.9 (Afanas'ev and Stesmans, 2000)."], "quench_ps": 15.0, "partly_crystallised": false, "density_g_cm3": 3.215, "optical_permittivity_zz": 4.324, "gap_ev": {"r2scan": 3.34, "hse06": 4.565, "dielectric_dependent_pbe0": 5.15, "dielectric_dependent_pbe0_with_vibrations": 4.794}, "cations": {"Be": {"anions_around": 3.5, "median_bond_angstrom": 1.595}, "Ti": {"anions_around": 5.429, "median_bond_angstrom": 1.917}}, "largest_force_left_ev_angstrom": 0.024, "structure_from_learned_potential": {"lattice_angstrom": [[11.036, 0.0, 0.0], [0.0, 11.036, 0.0], [0.0, 0.0, 11.036]], "sites_fractional": [["O", 0.9425, 0.4505, 0.7229], ["O", 0.5431, 0.6423, 0.3521], ["O", 0.3756, 0.5459, 0.517], ["O", 0.9144, 0.2192, 0.148], ["O", 0.0682, 0.6014, 0.5492], ["O", 0.3707, 0.567, 0.179], ["Ti", 0.4367, 0.2327, 0.3459], ["Ti", 0.0594, 0.7399, 0.9215], ["Ti", 0.3382, 0.8643, 0.6042], ["O", 0.3406, 0.2472, 0.9102], ["Ti", 0.9773, 0.214, 0.8464], ["O", 0.8766, 0.5575, 0.4197], ["O", 0.3203, 0.0189, 0.028], ["Ti", 0.0499, 0.3298, 0.1088], ["Ti", 0.7907, 0.3378, 0.1598], ["O", 0.2344, 0.9815, 0.5771], ["Be", 0.1617, 0.46, 0.2999], ["Ti", 0.3666, 0.5362, 0.6824], ["O", 0.2304, 0.7159, 0.9573], ["O", 0.0826, 0.3751, 0.383], ["Be", 0.9165, 0.0804, 0.1033], ["Be", 0.2643, 0.213, 0.7985], ["Ti", 0.3763, 0.9488, 0.1943], ["O", 0.4541, 0.3911, 0.6879], ["O", 0.5455, 0.8476, 0.8847], ["O", 0.9276, 0.869, 0.8363], ["Ti", 0.0699, 0.5624, 0.7157], ["O", 0.4014, 0.122, 0.2131], ["O", 0.9416, 0.0854, 0.9509], ["O", 0.5, 0.914, 0.6071], ["Be", 0.2277, 0.1168, 0.598], ["O", 0.5474, 0.1208, 0.7676], ["O", 0.8815, 0.2612, 0.4713], ["O", 0.7143, 0.9153, 0.738], ["Ti", 0.3105, 0.1851, 0.0681], ["O", 0.9919, 0.9632, 0.1571], ["Be", 0.7808, 0.2639, 0.7123], ["O", 0.0008, 0.3515, 0.9535], ["O", 0.7536, 0.8457, 0.9869], ["Be", 0.7895, 0.8735, 0.8551], ["O", 0.4815, 0.6107, 0.7807], ["O", 0.0134, 0.0378, 0.3947], ["O", 0.5497, 0.6462, 0.0169], ["Ti", 0.7091, 0.2149, 0.4577], ["Ti", 0.6047, 0.7933, 0.3399], ["Be", 0.1591, 0.2729, 0.4432], ["Be", 0.0018, 0.9694, 0.9031], ["O", 0.3324, 0.7892, 0.4512], ["O", 0.1144, 0.1906, 0.5482], ["O", 0.1746, 0.4337, 0.1623], ["Ti", 0.2898, 0.8851, 0.9347], ["O", 0.2353, 0.5632, 0.3529], ["Ti", 0.4187, 0.5392, 0.3507], ["Ti", 0.228, 0.6713, 0.4847], ["O", 0.1003, 0.7804, 0.421], ["O", 0.8853, 0.7666, 0.5953], ["O", 0.9158, 0.8003, 0.3052], ["O", 0.6245, 0.1554, 0.3119], ["O", 0.7009, 0.8325, 0.4665], ["O", 0.6908, 0.7923, 0.1975], ["O", 0.7678, 0.4382, 0.0292], ["O", 0.7447, 0.5747, 0.832], ["Ti", 0.7818, 0.9136, 0.5837], ["Be", 0.6858, 0.3279, 0.9537], ["O", 0.7843, 0.3112, 0.8454], ["O", 0.1274, 0.1831, 0.8098], ["O", 0.4816, 0.3919, 0.3324], ["O", 0.2128, 0.4849, 0.7294], ["O", 0.6803, 0.2743, 0.6142], ["Ti", 0.4903, 0.2363, 0.6567], ["O", 0.9501, 0.9676, 0.6226], ["Be", 0.3108, 0.4452, 0.1135], ["Ti", 0.0651, 0.9159, 0.3058], ["O", 0.3963, 0.8123, 0.0795], ["O", 0.7491, 0.3527, 0.3222], ["Ti", 0.591, 0.5498, 0.8834], ["O", 0.7877, 0.0196, 0.1481], ["O", 0.9355, 0.4288, 0.2074], ["O", 0.558, 0.3894, 0.9196], ["O", 0.3914, 0.3274, 0.1089], ["Ti", 0.9517, 0.7011, 0.4581], ["O", 0.5105, 0.1961, 0.4946], ["O", 0.007, 0.5806, 0.8934], ["Ti", 0.594, 0.824, 0.0348], ["O", 0.282, 0.7039, 0.6504], ["Ti", 0.9628, 0.1151, 0.5399], ["O", 0.1272, 0.914, 0.9216], ["O", 0.4877, 0.9025, 0.3082], ["O", 0.1536, 0.2013, 0.1052], ["O", 0.774, 0.0669, 0.5061], ["O", 0.0702, 0.7357, 0.7457], ["Ti", 0.5335, 0.9579, 0.7586], ["Ti", 0.6454, 0.0956, 0.1586], ["Ti", 0.9106, 0.4059, 0.3766], ["Be", 0.419, 0.3615, 0.961], ["O", 0.676, 0.2338, 0.0694], ["Be", 0.9758, 0.8348, 0.6984], ["O", 0.5518, 0.9812, 0.089], ["O", 0.3539, 0.9186, 0.7872], ["O", 0.3248, 0.1865, 0.6736], ["O", 0.3453, 0.4911, 0.969], ["O", 0.2266, 0.9294, 0.2538], ["Ti", 0.8598, 0.8446, 0.1481], ["Ti", 0.8721, 0.4744, 0.8727], ["O", 0.2874, 0.2508, 0.3958], ["Ti", 0.3749, 0.6401, 0.0351], ["O", 0.9005, 0.1883, 0.6984], ["O", 0.9622, 0.7521, 0.0569]]}, "structure_after_r2scan": {"lattice_angstrom": [[10.683, -0.067, 0.204], [-0.067, 11.151, 0.307], [0.204, 0.307, 11.011]], "sites_fractional": [["O", 0.9525, 0.454, 0.735], ["O", 0.5488, 0.6293, 0.3384], ["O", 0.3708, 0.5457, 0.5078], ["O", 0.9025, 0.2085, 0.1602], ["O", 0.0822, 0.6076, 0.5518], ["O", 0.3759, 0.5514, 0.1708], ["Ti", 0.4422, 0.2205, 0.345], ["Ti", 0.0575, 0.7471, 0.9235], ["Ti", 0.3616, 0.8774, 0.5813], ["O", 0.3406, 0.2507, 0.896], ["Ti", 0.967, 0.2131, 0.8517], ["O", 0.8879, 0.5594, 0.4229], ["O", 0.321, 0.0114, 0.0268], ["Ti", 0.0438, 0.3225, 0.1169], ["Ti", 0.7669, 0.3148, 0.18], ["O", 0.2704, 0.995, 0.5307], ["Be", 0.1599, 0.4714, 0.2933], ["Ti", 0.3808, 0.5374, 0.6731], ["O", 0.2399, 0.7329, 0.9618], ["O", 0.0897, 0.3783, 0.384], ["Be", 0.9065, 0.0751, 0.1087], ["Be", 0.2611, 0.2133, 0.7873], ["Ti", 0.3828, 0.947, 0.1918], ["O", 0.4561, 0.3921, 0.6863], ["O", 0.4824, 0.8505, 0.9056], ["O", 0.9262, 0.8682, 0.8385], ["Ti", 0.0777, 0.5712, 0.7217], ["O", 0.4172, 0.1279, 0.2001], ["O", 0.9313, 0.0796, 0.9566], ["O", 0.5287, 0.9207, 0.6053], ["Be", 0.2527, 0.1314, 0.5532], ["O", 0.5455, 0.1141, 0.7736], ["O", 0.8829, 0.2552, 0.4729], ["O", 0.7037, 0.8978, 0.7499], ["Ti", 0.3137, 0.1833, 0.0586], ["O", 0.9904, 0.9632, 0.1588], ["Be", 0.7778, 0.2617, 0.7206], ["O", 0.0017, 0.3451, 0.9608], ["O", 0.7441, 0.8422, 0.9892], ["Be", 0.7859, 0.8677, 0.8589], ["O", 0.5036, 0.6174, 0.7528], ["O", 0.007, 0.0428, 0.3953], ["O", 0.5547, 0.6511, 0.0047], ["Ti", 0.7057, 0.2184, 0.4629], ["Ti", 0.5692, 0.7956, 0.3544], ["Be", 0.1543, 0.2701, 0.4438], ["Be", 0.9967, 0.9709, 0.9021], ["O", 0.388, 0.7898, 0.4282], ["O", 0.1089, 0.1836, 0.5527], ["O", 0.1691, 0.4357, 0.1588], ["Ti", 0.298, 0.8957, 0.9148], ["O", 0.2328, 0.5773, 0.3428], ["Ti", 0.4191, 0.533, 0.3392], ["Ti", 0.2406, 0.6836, 0.4719], ["O", 0.1121, 0.7912, 0.4228], ["O", 0.8758, 0.7596, 0.5986], ["O", 0.9152, 0.8007, 0.3156], ["O", 0.6388, 0.1795, 0.304], ["O", 0.6874, 0.818, 0.4614], ["O", 0.6758, 0.7901, 0.2054], ["O", 0.7651, 0.4178, 0.0443], ["O", 0.7536, 0.5742, 0.8443], ["Ti", 0.7563, 0.9048, 0.5818], ["Be", 0.6846, 0.3217, 0.9625], ["O", 0.7881, 0.3087, 0.8514], ["O", 0.122, 0.1858, 0.8127], ["O", 0.4664, 0.3779, 0.3245], ["O", 0.2239, 0.4984, 0.7395], ["O", 0.6796, 0.2774, 0.6219], ["Ti", 0.4949, 0.2368, 0.6617], ["O", 0.9331, 0.9578, 0.622], ["Be", 0.3088, 0.4446, 0.1043], ["Ti", 0.0627, 0.9267, 0.3088], ["O", 0.4127, 0.7915, 0.1378], ["O", 0.7389, 0.3646, 0.3464], ["Ti", 0.5897, 0.5514, 0.876], ["O", 0.7768, 0.0069, 0.1584], ["O", 0.9269, 0.4153, 0.2137], ["O", 0.5622, 0.3893, 0.9143], ["O", 0.3847, 0.3283, 0.0921], ["Ti", 0.9558, 0.7008, 0.4656], ["O", 0.5181, 0.1946, 0.4978], ["O", 0.0125, 0.5828, 0.9045], ["Ti", 0.5894, 0.8185, 0.0539], ["O", 0.2912, 0.7218, 0.6285], ["Ti", 0.9566, 0.1099, 0.5466], ["O", 0.1265, 0.9187, 0.9127], ["O", 0.5222, 0.9514, 0.2979], ["O", 0.1561, 0.1987, 0.1132], ["O", 0.7574, 0.0606, 0.5119], ["O", 0.0706, 0.7406, 0.7457], ["Ti", 0.5292, 0.9543, 0.767], ["Ti", 0.6266, 0.0786, 0.1702], ["Ti", 0.9079, 0.4076, 0.3808], ["Be", 0.4165, 0.3661, 0.9485], ["O", 0.6657, 0.2183, 0.0722], ["Be", 0.9661, 0.8323, 0.6978], ["O", 0.5489, 0.9793, 0.07], ["O", 0.3437, 0.9371, 0.7564], ["O", 0.3257, 0.1874, 0.6626], ["O", 0.3557, 0.5065, 0.957], ["O", 0.2306, 0.9458, 0.261], ["Ti", 0.8533, 0.8417, 0.1612], ["Ti", 0.8803, 0.4713, 0.8876], ["O", 0.2863, 0.2184, 0.4155], ["Ti", 0.3787, 0.6468, 0.0338], ["O", 0.8928, 0.1794, 0.7051], ["O", 0.9587, 0.7555, 0.0623]]}, "run_times": ["r²SCAN and HSE06 on the channel's crystal in our DFT code (8 atoms): 26 s on 16 vCPUs (Intel Xeon).", "melt and quench of the insulator on the channel with PET-MAD, 10 runs (228 atoms): 713 to 1,749 s each on 16 vCPUs (AMD EPYC, Intel Xeon).", "r²SCAN relaxation of the stack in our DFT code, 10 runs (228 atoms): 120 to 302 s each on 16 vCPUs (AMD EPYC, Intel Xeon).", "melt, quench and vibrations of the glass with PET-MAD, on its energy's gradient, 6 runs (108 atoms): 2,911 to 4,713 s each on 4 vCPUs (AMD EPYC).", "r²SCAN relaxation of the glass in our DFT code, 6 runs (108 atoms): 158 to 647 s each on 16 vCPUs (AMD EPYC, Intel Xeon).", "levels of the glass in our DFT code, once with HSE06 and twice with dielectric-dependent PBE0, 6 runs (108 atoms): 266 to 341 s each on 16 vCPUs (AMD EPYC)."]}